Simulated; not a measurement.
{"formula": "FrNaSO4", "space_group": "P2_1/m", "property": "spin–orbit splittings at the band edges", "method": {"name": "r²SCAN with spin–orbit coupling", "program": "dft", "known_error": "In our tests on 11 semiconductors with no atom heavier than tellurium, r²SCAN's split-off energies were typically 5% under the measured ones (in Carrier and Wei, arXiv:cond-mat/0403409), while its gaps are usually too narrow, and its spin splittings have had only one test against measurement (Sakano et al., arXiv:1205.3005)."}, "notes": ["The bands, and so the gap, were made self-consistent with spin–orbit coupling, with no atom moved.", "The crystal has an inversion, which with time reversal keeps every level twofold, so no band's spins are split.", "Coordinates of k are in the reciprocal axes of the conventional cell.", "The remaining notes are on the crystal's structure and ground state.", "Nearly all the compounds of Fr from which the hull is built are copies of like elements' compounds, so a missing competing phase is likelier than usual.", "The gap in r²SCAN is typically 20 to 30% too narrow, by our tests."], "values": {"r²SCAN_gap_without_the_coupling_eV": 5.32, "r²SCAN_gap_with_the_coupling_eV": 5.33, "valence_top_at": "near k = (0.29, 0, −0.42)", "conduction_bottom_at": "Γ", "valence_spin_splitting_meV": 0, "valence_spin_splitting_coefficient_α_eV_Å": 0, "conduction_spin_splitting_meV": 0, "conduction_spin_splitting_coefficient_α_eV_Å": 0}, "structure": {"cell": {"a": 5.411, "b": 5.571, "c": 8.376, "beta": 93.61}, "sites": [["Fr", "2e", 0.2492, 0.25, 0.1338], ["Na", "2e", 0.7976, 0.25, 0.4606], ["S", "2e", 0.3239, 0.25, 0.6828], ["O", "2e", 0.2306, 0.25, 0.5112], ["O", "2e", 0.5984, 0.25, 0.6938], ["O", "4f", 0.233, 0.0307, 0.7608]], "relaxed_in": "r²SCAN", "starting_structure": "a guess, made by putting other elements into another crystal's structure, with its cell estimated from like compounds, by learned potentials and a fit to DFT's volumes"}, "ground_state": {"method": "r²SCAN", "program": "dft", "energy_above_hull_meV_per_atom": 15, "magnetic_order": "none"}, "notes_on_the_results": {"notes": ["Without the coupling, neither edge is a threefold level that lies clear of the other bands, so no split-off energy is given."]}, "run_times": {"this_property": ["r²SCAN+SOC single point with band energies (14 atoms, 36 k-points, with a search for the band edges over many further k-points): 2.6 min on 16 vCPUs (AMD EPYC)."]}}